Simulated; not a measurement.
{"formula": "Ni2IrSb6", "space_group": "P-31m", "property": "Bader charges", "method": {"name": "r²SCAN, with Bader's analysis of the density", "program": "our DFT code", "known_error": "In our tests on over 100 crystals, our DFT code's and VASP's mean charges of an element differed by 0.01 e in the median, and by about 0.3 e at most, in perchlorates, where our DFT code's match a calculation with all the electrons."}, "notes": ["A Bader charge is not an oxidation state: in a salt it's usually smaller, and in an alloy it also counts how the atoms share the space.", "Our own script averages the atoms' charges, and gives any maximum of the density on a bond between two like atoms of a non-metal or metalloid to those atoms.", "Electrons between the atoms, as in an electride, count as an atom's unless the density has a maximum there.", "The values leave out spin–orbit coupling."], "structure": {"cell": {"a": 6.668, "c": 5.042}, "sites": [["Ni", "2c", "1/3", "2/3", 0], ["Ir", "1b", 0, 0, 0.5], ["Sb", "6k", 0.3537, 0, 0.261]], "relaxed_in": "r²SCAN", "starting_structure": "a calculated one from the Alexandria database"}, "values": {"mean_charges_e": {"Ni": -0.37, "Ir": -0.85, "Sb": 0.26}, "mean_basin_volumes_Å3": {"Ni": 13.8, "Ir": 23.0, "Sb": 23.9}}, "ground_state": {"method": "r²SCAN", "program": "our DFT code", "energy_above_hull_meV_per_atom": 69, "magnetic_order": "none"}, "run_times": {"this_property": ["Our DFT code, r²SCAN single point with Bader charges (9 atoms, 640 k-points): 41 s on 4 vCPUs (AMD EPYC)."]}}